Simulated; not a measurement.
{"formula": "HfO2", "space_group": "Pca2_1", "property": "point defect", "of": {"defect": "Ir on Hf's site"}, "method": {"name": "HSE06 supercell at one k-point, with the atoms relaxed from where r²SCAN left them after a search in PBEsol, and corrected for its size, with r²SCAN's changes of energy in a larger supercell of 192 atoms", "program": "VASP 6.6.1, with our DFT code for the band gap and the permittivities, and pydefect 0.10.1 for the correction", "known_error": "Twelve levels of V to Ni in five semiconductors, none an oxide or halide, lay 0.2 eV too near the valence band on average and up to 0.75; those tests had no larger supercell, no relaxation in the hybrid and no 4d or 5d guest. This method failed a later check on impurities of many sorts, though it would have passed without the cases in Ge. It missed 11 of 52 measured levels, and we allowed at most a fifth. With each missed one put at a band edge, it was off by 17% of the gap on average, and a guess of mid-gap by 24%. That leaves out 54 more, which it hadn't settled or hadn't been run for. Of the 33 in hosts other than Ge it missed 2, and was off by 9%, against that guess's 24%."}, "notes": ["Charges from +3 to −3 were calculated, in a supercell of 96 atoms whose images lie 10.5 Å apart. There, at one mean-value k-point, away from Γ, VASP relaxed 69 defect structures with PBEsol, and then, with r²SCAN, the best at each charge that the defect held. A relaxation stops, often at its first step in the second functional, once it is predicted to gain under 4 meV more in the first or 8 meV in the second, and that gain is counted. One that runs out of steps may have up to 50 meV left. The size correction (after Kumagai and Oba) uses a static permittivity of 19 to 24 by axis.", "VASP then relaxed the perfect cell and seven of the defect's structures in HSE06, on the same lattice. The perfect cell's atoms moved by up to 0.01 Å, which gained 0.02 eV, and the defect's structures were given the same moves beforehand. The valence-band top is the perfect cell's highest level, moved by r²SCAN's step from its k-point to the true top, and the gap of 6.1 eV is HSE06's by our DFT code. These values leave out spin–orbit coupling, which narrows the ground state's gap by 0.05 eV.", "Each charge's spin was chosen at a k-point that splits degenerate levels, and in PBEsol unless another came close there, so a higher one may be the true one. Only the nearest neighbours are listed, so longer bonds may be left out.", "Spin–orbit coupling is left out, though it is strong in the 5d shell of Ir, so any level or spin that involves that shell is less sure.", "The remaining notes are on the crystal's structure and ground state.", "The gap in r²SCAN is typically 20 to 30% too narrow, by our tests."], "caution": "Some of these results are doubtful; see the notes after them.", "structure": {"cell": {"a": 5.247, "b": 5.031, "c": 5.06}, "sites": [["Hf", "4a", 0.0325, 0.233, 0], ["O", "4a", 0.133, 0.43, 0.3602], ["O", "4a", 0.2321, 0.9611, 0.7499]], "relaxed_in": "r²SCAN", "starting_structure": "a calculated one from the Materials Project"}, "values": {"host_band_gap_eV": 6.08, "stable_charges": [3, 2, 1, 0, -1, -3], "transition_levels": [{"charges": "+3/+2", "above_valence_band_eV": 0.21, "below_conduction_band_eV": 5.88}, {"charges": "+2/+1", "above_valence_band_eV": 0.6, "below_conduction_band_eV": 5.49}, {"charges": "+1/0", "above_valence_band_eV": 1.56, "below_conduction_band_eV": 4.52}, {"charges": "0/-1", "above_valence_band_eV": 2.52, "below_conduction_band_eV": 3.56}, {"charges": "-1/-3", "above_valence_band_eV": 4.11, "below_conduction_band_eV": 1.98}], "capture_of_a_carrier": {"charge_before": 0, "captures": "electron", "zero_phonon_line_eV": 3.56, "relaxation_energy_eV": 0.99, "mean_phonon_energy_meV": 72, "huang_rhys_factor": 13.7, "classical_barrier_to_nonradiative_capture_eV": 1.69, "emission_peak_if_radiative_eV": 2.58, "emission_width_at_300_K_eV": 0.67}}, "ground_state": {"method": "r²SCAN", "program": "our DFT code", "energy_above_hull_meV_per_atom": 20, "magnetic_order": "none"}, "notes_on_the_results": {"notes": ["With r²SCAN, VASP also relaxed the states that are stable or nearly so in a larger supercell, of 192 atoms whose images lie 14.3 Å apart, and corrected them likewise. That changed their energies by +0.12 eV at +3, +0.05 eV at +2, +0.05 eV at +1, 0.00 eV at 0, +0.02 eV at −1, 0.00 eV at −2 and +0.06 eV at −3. HSE06 wasn't run in that cell, and its energies at those charges are given the same changes.", "As the Fermi level rises through the gap, the defect's charge goes from +3 to +2, then +1, then 0, then −1, then −3. (+3/+2) lies 0.21 eV above the valence-band top and 5.88 eV below the conduction-band bottom. (+2/+1) lies 0.60 eV above the valence-band top and 5.49 eV below the conduction-band bottom. (+1/0) lies 1.56 eV above the valence-band top and 4.52 eV below the conduction-band bottom. (0/−1) lies 2.52 eV above the valence-band top and 3.56 eV below the conduction-band bottom. (−1/−3) lies 4.11 eV above the valence-band top and 1.98 eV below the conduction-band bottom. It takes more than one electron at once (negative U), and there the charge −2 lies 0.20 eV higher.", "Counting from the valence-band top, the study from r²SCAN's energies, in the same gap, has (+3/+2) at 0.61 eV; (+2/+1) at 0.92 eV; (+1/0) at 1.77 eV; (0/−1) at 2.62 eV; (−1/−3) at 4.00 eV.", "At a charge of −1, it has 6 O at 2.04 to 2.16 Å, where Hf had 7 O at 2.03 to 2.25 Å (of which 1 O is now 2.98 Å away), and lies 0.4 Å off the site. At a charge of 0, with one unpaired electron and 76% of the atoms' spin on one Ir, it has 6 O at 1.98 to 2.09 Å, where Hf had 7 O at 2.03 to 2.25 Å (of which 1 O is now 2.83 Å away), and lies 0.3 Å off the site. At a charge of −3, it has 4 O at 2.00 to 2.08 Å, where Hf had 7 O at 2.03 to 2.25 Å (of which 3 O are now 2.97 to 3.41 Å away), and lies 1.0 Å off the site. At a charge of +1, with two unpaired electrons and 64% of the atoms' spin on one Ir, it has 6 O at 1.86 to 2.06 Å, where Hf had 7 O at 2.03 to 2.25 Å (of which 1 O is now 2.94 Å away), and lies 0.3 Å off the site. At a charge of +2, with one unpaired electron and 80% of the atoms' spin on one Ir and one O, it has 7 O at 1.90 to 2.17 Å, where Hf had 7 O at 2.03 to 2.25 Å.", "The defect's own relaxation in HSE06 gained 0.07 eV at +3, 0.05 eV at +2, 0.03 eV at +1, 0.02 eV at 0, 0.02 eV at −1, 0.02 eV at −2 and 0.02 eV at −3.", "At a charge of 0 the defect can capture an electron from the conduction-band bottom, which frees 3.56 eV. The atoms then move, by 2.3 amu^½ Å in mass-weighted distance, and give 0.99 eV to phonons, so the emission peaks at 2.58 eV. Of that relaxation, 0.32 eV is the correction for the cell's size, mostly for the ions' polarisation beyond it. The motion and its forces are only those within the cell. By the forces that set off that motion, the phonons' mean energy is 72 meV, and so the Huang–Rhys factor is 14. That makes the band 0.63 eV wide at half its height in the cold, and 0.67 eV at 300 K. The two states' parabolas cross 1.7 eV up, which is the classical barrier to capture without light. Any error in HSE06's gap passes into these energies. Stiff modes rule the phonons' mean energy, so the Huang–Rhys factor is a lower bound. This isn't the light of a transition within Ir's own d or f shells, which wasn't calculated. In our one test, HSE06 put the emission of C in GaN 0.6 eV too low.", "At a charge of +3 and +1 at least one starting structure didn't settle, or rearranged the whole cell, and is left out. Where Ir has a partly filled d or f shell, its levels are less sure, since its starting structures and spins come from semilocal functionals, and a hybrid too can misplace such a shell. That near the valence-band top, and at so high a charge, (+3/+2) may not lie in the gap at all, given the error of the correction for the cell's size.", "In r²SCAN another spin lay about as low at a charge of +1. The hybrid may not have been run with that spin, so such a charge may be more stable than it seems here.", "In the study in r²SCAN, the last hole at a charge of +3 is bound hardly more deeply, if at all, than one that traps itself in the perfect crystal, which gains 0.57 eV with its self-interaction avoided. So it may belong or pass to the host, and that charge may not be stable. HSE06 often makes so wide a gap too narrow, by a few tenths of an eV or, in the widest, by over 2 eV, so levels may lie further from one edge or both than is given, and one just inside the true gap may be missed.", "The functionals r²SCAN and HSE06 agree that this defect can turn positive (a donor level) or negative (an acceptor level), and that it is stable at a charge of +3, +2, +1, 0, −1 and −3. A level counts here however deep it is, and needn't dope the crystal. Further charges may be stable in r²SCAN. Of the levels that can be compared, (+3/+2) differs most: r²SCAN and HSE06 put it 10% and 3% of the way up their gaps, and differ by 7% of the gap. These results aren't independent: the hybrid starts from r²SCAN's structures and spins and tries no other charge, and r²SCAN takes HSE06's band edges. The defect wasn't calculated in DD-RSH-CAM.", "Across a series of dopants on Hf's site in this crystal, r²SCAN, HSE06 and DD-RSH-CAM mostly agree on the trend of the levels that all three give as values. Among 10 dopants, 29 pairs of those levels have the same charges and lie at least 5% of the gap apart in some functional, and all three put 26 of these pairs in the same order. That leaves out any level that one of them doesn't settle, on which they may agree less. On whether a dopant can turn positive, negative, both or neither anywhere in the gap, they agree for 10 of the 10 whose stable charges all three give.", "The remaining notes are on the crystal's structure and ground state.", "The crystal lies 20 meV per atom above another structure of this formula, a measured one (COD 1528988) in space group P2_1/c."]}, "run_times": {"this_property": ["Our DFT code, r²SCAN single point (12 atoms, 96 k-points): 13 s on 4 vCPUs (AMD EPYC).", "Our DFT code, HSE06 single point with band energies (12 atoms, 36 k-points, bands at 10 k-points): 60 s on 16 vCPUs (AMD EPYC).", "Our DFT code, r²SCAN single point with band energies (12 atoms, 128 k-points, bands at 4 k-points): 17 s on 4 vCPUs (AMD EPYC).", "Our DFT code, r²SCAN DFPT Γ-point phonons, permittivity and Born charges with their ground state (12 atoms, 96 k-points, further k-points of its own for the field's response): 32 s on 16 vCPUs (AMD EPYC).", "pydefect, finite-size charge corrections, 84 runs: 1 to 4 s each on 4 vCPUs, summing to 3.2 min.", "Its runs, timed or not, include those on the perfect crystal, and the semilocal search for the defect's structures."]}}